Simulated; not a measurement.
{"formula": "BaZnOTe", "space_group": "P3m1", "property": "refractive index and optical absorption", "method": {"name": "r²SCAN+rVV10 by independent particles, moved to HSE06's gap, without excitons, local fields, phonons or spin–orbit coupling", "program": "dft", "known_error": "In our tests on 54 crystals with direct gaps over 1.2 eV, it missed the refractive index measured below the gap by 3% on average, while Abbe numbers were about a quarter too high, and absorption near the edge was often only half the measured."}, "notes": ["If p, d or f levels of Te form a band edge, spin–orbit coupling mixes them, which can shrink the spread between polarisations.", "The onsets share the error of HSE06's gap. In our tests on 150 semiconductors to which it gave 1 to 4 eV, HSE06 missed the measured gap by 0.3 eV on average, and was up to about 1 eV too narrow in ionic ones.", "The remaining notes are on the crystal's structure and ground state.", "The gap of an oxide of Zn, Cd, In or tetravalent Sn in r²SCAN+rVV10 is often half the real one.", "With spin–orbit coupling a gap in r²SCAN+rVV10 is usually too narrow, so it needn't be nearer the real one than the gap without."], "caution": "Some of these results are doubtful; see the notes after them.", "structure": {"cell": {"a": 4.319, "c": 6.237}, "sites": [["Ba", "1a", 0, 0, 0], ["Zn", "1b", "1/3", "2/3", 0.4026], ["O", "1b", "1/3", "2/3", 0.0997], ["Te", "1c", "2/3", "1/3", 0.5599]], "relaxed_in": "r²SCAN+rVV10", "starting_structure": "a calculated one from the Alexandria database"}, "values": {"refractive_index_at_long_wavelengths": 2.38, "electronic_permittivity": 5.65, "refractive_index_at_589_nm": 2.54, "refractive_index_at_589_nm_by_polarisation": {"across c": 2.67, "along c": 2.27}, "birefringence_at_long_wavelengths": 0.293, "birefringence_at_589_nm": 0.4, "abbe_number": 10, "onset_of_direct_absorption_at_1_per_μm_eV": 2.92, "onset_above_band_gap_eV": 0.02, "onset_of_direct_absorption_at_10_per_μm_eV": 3.54, "direct_absorption_at_589_nm_per_μm": 0, "efficiency_of_an_ideal_solar_cell_0.5_μm_thick_by_direct_absorption_percent": 5.5}, "ground_state": {"method": "r²SCAN+rVV10", "program": "dft", "energy_above_hull_meV_per_atom": 48, "magnetic_order": "none"}, "notes_on_the_results": {"notes": ["Every transition is moved up by 0.44 eV, which makes the least direct gap 2.90 eV, as in HSE06. That is also its band gap.", "The transition across r²SCAN+rVV10's least direct gap, at Γ, is allowed: its Kane energy 2|p|²/m is 10.79 eV, as a mean over polarisations (16 across c and 0.00 along c). That is summed over the 2 transitions within about 0.03 eV of the lowest.", "Some polarisation reaches 1 per μm at 2.91 eV, and at 3.80 eV all of them do, a spread of 0.89 eV. By axis, it is first reached at 2.91 eV across c and 3.80 eV along c.", "Up to 10 eV, the mean ε₂, smoothed by 0.1 eV, has peaks of 8.8 at 4.3 eV, 8.7 at 5.5 eV and 9.4 at 6.5 eV.", "Sunlight (AM1.5G) offers 2.4 mA/cm² above the band gap of 2.90 eV, of which a film 500 nm thick on a mirror, with no reflection at its front, absorbs 2.3. With only the radiative loss of a perfect absorber with that gap, a film's efficiency would be 5.5%.", "Spin–orbit coupling, which is left out, narrows the least direct gap by 0.28 eV, and may move the onsets by as much. The Abbe number would be lower, with the edge so near to blue light.", "The remaining notes are on the crystal's structure and ground state.", "Another structure of this formula, one from Alexandria in space group P6_3mc, lies 14 meV per atom below the crystal."]}, "run_times": {"this_property": ["HSE06 single point with band energies (4 atoms, 108 k-points, bands at 1 k-point): 9 s on 16 vCPUs (AMD EPYC).", "r²SCAN+rVV10 single point with independent-particle optics (4 atoms, 240 k-points, 47 bands, k·p interpolation between the k-points): 24 s on 4 vCPUs (AMD EPYC).", "r²SCAN+rVV10 single point with independent-particle optics (4 atoms, 240 k-points, 1 k-point for the optics, 13 empty bands): 16 s on 4 vCPUs (AMD EPYC).", "Together these used 5.1 vCPU-minutes."]}}